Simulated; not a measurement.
{"formula": "SrLa3Pd8", "space_group": "P3m1", "property": "plasma frequency and Fermi velocity", "method": {"name": "r²SCAN", "program": "The DFT code and BoltzTraP2 26.3.1", "known_error": "In our tests on 28 metals, its plasma frequencies missed the measured ones by 13% in the median and were mostly too high, most of all in the magnets Fe and FeSn, at 1.7 and 2.6 times the measured."}, "notes": ["BoltzTraP2 interpolated the bands from 119 irreducible k-points. The sums over the Fermi surface are at 300 K, without spin–orbit coupling. The plasma frequency is Drude's, unscreened. All electrons are taken to have one mean free path λ, which isn't calculated. Correlations that make electrons heavier are left out."], "structure": {"cell": {"a": 5.53, "c": 9.122}, "sites": [["Sr", "1a", 0, 0, 0], ["La", "1a", 0, 0, 0.367], ["La", "1b", "1/3", "2/3", 0.5024], ["La", "1b", "1/3", "2/3", 0.8768], ["Pd", "1c", "2/3", "1/3", 0.4379], ["Pd", "1c", "2/3", "1/3", 0.9374], ["Pd", "3d", 0.4996, 0.5004, 0.1898], ["Pd", "3d", 0.8338, 0.1662, 0.6853]], "relaxed_in": "r²SCAN", "starting_structure": "a calculated one from the Alexandria database"}, "values": {"plasma_frequency_eV": 2.41, "rms_fermi_velocity_1e5_m_per_s": 2.62, "resistivity_times_mean_free_path_1e-16_ohm_m2": 24.8, "lowest_plasma_frequency_eV": 2.37, "highest_plasma_frequency_eV": 2.47, "resistivity_times_mean_free_path_along_best_axis_1e-16_ohm_m2": 21.3, "resistivity_times_mean_free_path_along_worst_axis_1e-16_ohm_m2": 27.0}, "ground_state": {"method": "r²SCAN", "program": "dft", "energy_above_hull_meV_per_atom": 70, "magnetic_order": "none"}, "notes_on_the_results": {"notes": ["The plasma frequency is 2.37 eV in the ab plane and 2.47 along c, with a root mean square of 2.41. On their own k-mesh, these sums have 0.65 states per eV and atom at the Fermi level.", "The resistivity times λ is 27.0 × 10⁻¹⁶ Ω m² in the ab plane and 21.3 along c, with a harmonic mean of 24.8."]}, "run_times": {"this_property": ["r²SCAN single point with band energies, 3 runs (12 atoms, 240 k-points): from 29 s (bands at 119 k-points) to 34 s (bands at 320 k-points) on 16 vCPUs, summing to 93 s.", "BoltzTraP2, band interpolation and Boltzmann transport, 2 runs (12 atoms): 3 s (8 bands, 44 irreducible k-points) and 3 s (9 bands, 119 irreducible k-points) on 4 vCPUs (AMD EPYC).", "Together these used 25 vCPU-minutes."]}}